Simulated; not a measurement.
{"material": "amorphous Al₇₈B₁₀Li₇Si₅ oxide", "nominal_atomic_percent": {"Al": 31.77, "B": 4.07, "Li": 2.85, "O": 59.27, "Si": 2.04}, "how_its_cells_were_made": "The learned potential PET-MAD-S 1.6 cooled 6 melts of about 99 atoms (starting temperature 3300 to 3700 K) at 90 to 100 K/ps, with its pressure corrected to DFT's, to 45% of their starting temperature, and then to 300 K in a few ps. VASP, in r²SCAN+rVV10 without spin, then relaxed each glass's atoms and volume at 0 K. Springs kept the hot anions from pairing. So fast a quench leaves more disorder than a real glass has, and the composition may really crystallise or unmix.", "cell": "Number 3 of 6. One cell's values scatter about the glass's.", "atoms_in_the_cell": {"Al": 33, "B": 4, "Li": 3, "O": 61, "Si": 2}, "structure": {"method": "A learned potential's quench, last relaxed in r²SCAN+rVV10 by our DFT code.", "cubic_cell_side_angstrom": 10.502, "positions_angstrom": {"Al": [[9.15, 9.54, 0.66], [9.62, 10.33, 5.38], [8.19, 2.76, 7.48], [8.39, 6.32, 0.38], [2.74, 0.9, 2.76], [5.13, 2.06, 2.74], [0.57, 2.15, 6.64], [9.92, 5.33, 8.26], [4.24, 4.4, 0.81], [1.66, 3.58, 3.91], [6.33, 9.32, 9.45], [0.79, 8.09, 5.8], [6.14, 7.87, 7.06], [9.09, 8.08, 8.41], [4.38, 1.34, 10.39], [0.56, 9.83, 8.25], [8.47, 2.89, 4.81], [8.27, 1.35, 2.67], [3.58, 9.52, 5.19], [5.79, 3.59, 6.49], [1.13, 9.19, 2.9], [3.41, 1.99, 5.69], [0.51, 1.58, 1.32], [9.82, 5.68, 5.12], [6.48, 3.84, 9.81], [3.79, 10.26, 8.04], [4.59, 5.24, 3.51], [9.06, 3.34, 10.32], [9.52, 4.31, 2.48], [6.93, 5.66, 4.65], [5.71, 7.84, 3.86], [2.53, 6.64, 4.47], [8.77, 7.65, 2.59]], "B": [[7.99, 8.18, 4.8], [7.78, 1.06, 9.56], [2.44, 6.63, 1.74], [1.68, 1.88, 9.19]], "Li": [[3.25, 3.34, 8.4], [6.67, 10.39, 4.38], [3.02, 7.87, 7.68]], "O": [[6.57, 1.13, 2.89], [1.67, 6.57, 0.6], [2.85, 4.85, 4.11], [1.72, 2.52, 5.36], [2.0, 7.42, 2.81], [1.47, 2.58, 8.04], [5.5, 7.94, 10.09], [2.82, 4.31, 10.22], [10.07, 8.76, 2.08], [9.88, 9.34, 9.51], [9.0, 7.19, 4.37], [4.22, 2.99, 6.83], [5.18, 9.34, 4.57], [4.1, 1.11, 1.59], [9.16, 6.57, 9.33], [7.39, 8.55, 8.17], [10.46, 8.4, 7.31], [8.99, 1.1, 4.33], [3.6, 5.87, 1.81], [8.37, 3.08, 2.97], [5.1, 2.92, 10.43], [0.11, 4.42, 3.85], [9.39, 5.94, 6.79], [1.43, 0.08, 1.77], [0.91, 6.46, 5.2], [9.36, 3.69, 8.65], [0.68, 1.54, 10.03], [8.26, 9.26, 5.64], [8.09, 8.0, 0.86], [9.56, 2.9, 6.26], [1.65, 2.38, 2.59], [7.56, 10.36, 10.25], [7.41, 8.58, 3.48], [6.26, 6.21, 3.13], [5.58, 4.66, 5.1], [0.08, 0.44, 6.83], [7.11, 2.53, 5.93], [0.3, 9.28, 4.59], [9.36, 0.73, 1.45], [4.89, 3.8, 2.39], [1.09, 5.54, 8.66], [5.4, 5.31, 10.23], [8.33, 4.71, 4.79], [7.67, 2.24, 10.3], [4.76, 8.88, 7.4], [2.62, 9.95, 3.77], [3.45, 0.39, 6.38], [3.93, 1.81, 4.02], [3.0, 1.5, 9.34], [4.24, 6.9, 4.24], [6.82, 7.31, 5.47], [5.08, 0.12, 9.31], [2.56, 8.14, 5.77], [8.08, 1.15, 8.26], [3.39, 6.62, 9.11], [5.68, 6.39, 7.87], [6.71, 3.72, 8.06], [10.19, 3.35, 1.12], [2.24, 9.54, 8.43], [7.85, 4.65, 0.14], [9.14, 5.96, 1.97]], "Si": [[2.18, 5.73, 9.79], [5.03, 6.62, 9.32]]}}, "density": {"method": "The volume that VASP's r²SCAN+rVV10 gave after the learned potential's quench.", "known_error": "It was 4% from the measured density (root mean square) in 45 oxide glasses and dense films.", "g_per_cm3": 2.85}, "thermal_conductivity": {"method": "Calculated by the harmonic theory of Allen and Feldman, in r²SCAN+rVV10 without spin, by our plane-wave PAW DFT code. That relaxed the cell's atoms again at its volume, to 0.003 eV/Å, and found its force constants by perturbation theory, at 500 eV and Γ. They were interpolated to 4×4×4 wavevectors, with the long-ranged forces of the Born charges. A mode's diffusivity sums its couplings to the others by the heat flux, and we gave that sum's delta function a Gaussian's standard deviation of 1.5 meV, which is four spacings of the lower half of the modes. The modes have Bose–Einstein statistics, and the structure is frozen at every temperature. Anharmonicity, the long free paths of sound waves, any electrons' heat and a film's interfaces are left out.", "known_error": "It usually reads low, and it failed its check on films. For about 55 bulk oxide glasses at room temperature, it gave a median 0.8 of the measured value, and 0.65 to 1.1 for eight in ten. About a quarter of those were measured as diffusivities, which we multiplied by our own heat capacities. For 19 oxide and nitride films the median was 0.8 too, but that range was 0.5 to 1.6, and it predicted the changes between one laboratory's films no better than assuming none. In–Zn and In–Ga–Zn oxides read 0.45 to 0.75, and no oxide of Hf or Zr could be checked. Other temperatures are nearly unchecked, and the cold values can be much lower still, as Si₃N₄'s was at 100 K.", "cautions": ["Some of these results are doubtful; see the notes after them."], "at_300_k_w_per_m_k": 1.31, "along_x_y_and_z_at_300_k_w_per_m_k": [1.4, 1.3, 1.22], "by_temperature_w_per_m_k": {"100 K": 0.524, "150 K": 0.81, "200 K": 1.03, "250 K": 1.19, "300 K": 1.31, "400 K": 1.46, "500 K": 1.55, "600 K": 1.61}, "notes_on_the_results": {"cautions": ["In this cell, the Bragg reflections are near or over our limit for a glass, so there may be some crystalline order."]}}, "dielectric_response": {"method": "Perturbation theory in r²SCAN+rVV10 by our DFT code, on a shifted 2×2×2 mesh, with the ions' part from the harmonic modes at Γ. One soft mode can dominate that part in a cell.", "known_error": "These weren't themselves checked against measurements. In 356 oxide cells both constants were a median 2% above those of a method in VASP, whose static constant erred by about 25% against measured oxides. That one was 1.6 to 1.8 times too high for five of nine films with much La or Zr, and only 0.4 to 0.6 of the four highest measured constants, those of Nb₂O₅, SrTa₂O₆, LaLuO₃ and a bismuth borate.", "electronic_dielectric_constant": 2.63, "static_dielectric_constant": 7.79, "mean_born_charges_e": {"Al": 2.71, "B": 2.12, "Li": 1.05, "O": -1.76, "Si": 3.09}}, "run_times": ["r²SCAN+rVV10 relaxation, perturbation theory with a field and Allen–Feldman sums in our DFT code (103 atoms): 364 s on 16 vCPUs (AMD EPYC)."]}